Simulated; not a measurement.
{"formula": "Y2RhZn", "space_group": "Amm2", "property": "plasma frequency and Fermi velocity", "method": {"name": "r²SCAN", "program": "The DFT code and BoltzTraP2 26.3.1", "known_error": "In our tests on 28 metals, its plasma frequencies missed the measured ones by 13% in the median and were mostly too high, most of all in the magnets Fe and FeSn, at 1.7 and 2.6 times the measured."}, "notes": ["BoltzTraP2 interpolated the bands from 396 irreducible k-points. The sums over the Fermi surface are at 300 K, without spin–orbit coupling. The plasma frequency is Drude's, unscreened. All electrons are taken to have one mean free path λ, which isn't calculated. Correlations that make electrons heavier are left out."], "structure": {"cell": {"a": 4.332, "b": 3.866, "c": 10.635}, "sites": [["Y", "2a", 0, 0, 0], ["Y", "2b", 0.5, 0, 0.2788], ["Rh", "2a", 0, 0, 0.7124], ["Zn", "2b", 0.5, 0, 0.5688]], "relaxed_in": "r²SCAN", "starting_structure": "a calculated one from the Alexandria database"}, "values": {"plasma_frequency_eV": 3.3, "rms_fermi_velocity_1e5_m_per_s": 3.68, "resistivity_times_mean_free_path_1e-16_ohm_m2": 18.9, "lowest_plasma_frequency_eV": 2.8, "highest_plasma_frequency_eV": 3.52, "resistivity_times_mean_free_path_along_best_axis_1e-16_ohm_m2": 15.4, "resistivity_times_mean_free_path_along_worst_axis_1e-16_ohm_m2": 27.7}, "ground_state": {"method": "r²SCAN", "program": "dft", "energy_above_hull_meV_per_atom": 26, "magnetic_order": "none"}, "notes_on_the_results": {"notes": ["The plasma frequency is 3.52 eV along a, 3.52 along b and 2.80 along c, with a root mean square of 3.30. On their own k-mesh, these sums have 0.68 states per eV and atom at the Fermi level.", "The resistivity times λ is 15.4 × 10⁻¹⁶ Ω m² along b, 17.4 along a and 27.7 along c, with a harmonic mean of 18.9.", "The remaining notes are on the crystal's structure and ground state.", "Another structure of this formula, one from Alexandria in space group P2_1/m, lies 17 meV per atom below the crystal."]}, "run_times": {"this_property": ["r²SCAN single point with band energies, 3 runs (4 atoms, 480 k-points): from 21 s (bands at 150 k-points) to 37 s (bands at 320 k-points) on 4 vCPUs (Intel Xeon), summing to 85 s.", "BoltzTraP2, band interpolation and Boltzmann transport, 2 runs (4 atoms): 8 s (4 bands, 396 irreducible k-points) and 9 s (3 bands, 150 irreducible k-points) on 4 vCPUs (AMD EPYC).", "Together these used 6.8 vCPU-minutes."]}}